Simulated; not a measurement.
{"formula": "ZrPt2Cu", "space_group": "Pmmn", "property": "electric field gradients and quadrupole couplings", "method": {"name": "r²SCAN", "program": "dft", "known_error": "These runs use's own PAW data, which differ from the ground state's."}, "notes": ["The gradients are for atoms at rest. Vzz is the tensor's principal value of largest size. A coupling is the size of eQVzz/h, for the isotope's tabulated quadrupole moment Q (Stone, IAEA, INDC(NDS)-0833, 2021).", "Spin–orbit coupling is left out, which can move the gradients at and beside Pt. In our tests it moved some heavy elements' by next to nothing, and Bi's in Bi₂Se₃ by over half.", "We haven't compared a gradient at Pt with measurement, so the known error doesn't cover it."], "caution": "Some of these results are doubtful; see the notes after them.", "values": {"sites": {"Zr": {"Vzz_1e21_V_per_m2": 4.05, "asymmetry": 0.22, "isotope": "91Zr", "quadrupole_coupling_size_MHz": 17.2, "highest_NQR_line_MHz": 5.12}, "Pt": {"Vzz_1e21_V_per_m2": -10.2, "asymmetry": 0.35, "Vzz_axis": "at 73° to its shortest bond (to Zr)"}, "Cu": {"Vzz_1e21_V_per_m2": 4.27, "asymmetry": 0.06, "isotope": "63Cu", "quadrupole_coupling_size_MHz": 22.7, "highest_NQR_line_MHz": 11.4}}}, "structure": {"origin_choice": 2, "cell": {"a": 4.59, "b": 5.587, "c": 4.903}, "sites": [["Zr", "2a", 0.25, 0.25, 0.1586], ["Pt", "4e", 0.25, 0.001, 0.677], ["Cu", "2b", 0.25, 0.75, 0.1926]], "relaxed_in": "r²SCAN", "starting_structure": "a calculated one from the Alexandria database"}, "ground_state": {"method": "r²SCAN", "program": "dft", "energy_above_hull_meV_per_atom": 0, "magnetic_order": "none"}, "notes_on_the_results": {"notes": ["By Löwdin's projections in the DFT code, Pt's d orbitals hold 9.00 electrons, and dxy + dx²−y² − (dxz + dyz)/2 − dz² is +0.04, with z along the axis of Vzz. These counts move charge from anions to cations, so they compare only between sites with like neighbours, and to about 0.03 electron. A positive imbalance makes Vzz more positive, but uneven p orbitals, which aren't counted, often outweigh it.", "The gradient at Pt is what is left of large parts that cancel.", "At Zr and Cu, a coarser mesh of k-points may change the gradient by up to a quarter, or by 0.04 × 10²¹ V/m² where it is small."]}, "run_times": {"this_property": ["r²SCAN single point with electric field gradients (8 atoms, 3,120 k-points): 81 s on 4 vCPUs (Intel Xeon).", "r²SCAN single point with electric field gradients on a coarser k-mesh as a check (8 atoms, 1,440 k-points): 71 s on 4 vCPUs (Intel Xeon).", "r²SCAN single point (8 atoms, 720 k-points): 37 s on 4 vCPUs (AMD EPYC).", "Together these used 13 vCPU-minutes."]}}